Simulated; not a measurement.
{"formula": "MoCl3", "space_group": "P-31c", "property": "orbital make-up of the electronic states", "method": {"name": "r²SCAN+U+rVV10 (U = 2.7 eV on Mo), with Löwdin's projections of the states", "program": "our DFT code", "known_error": "In our tests on eleven compounds of Cr to Ni, VASP's U, which acts on other orbitals than our DFT code's, gave the d states 1 to 9 points more of the valence edge, in one made the lowest empty state another band's, and moved the d states' centre up by up to 0.4 eV and the anion's p down by up to 0.6 in the five where those were compared, while another choice of orbitals often changes a share by 10 to 60% of itself."}, "notes": ["Our DFT code projects the states on free atoms' orbitals, made orthogonal by Löwdin's method, and our own script averages over energy, so counts and shares are approximate.", "A shell's centre is the mean energy of the middle 80% of its filled states, over all its element's atoms, and its marks are the means around their 10% and 90% points. Its count includes its share of the bonds, so a formally empty shell has one too.", "Energies are from the valence-band top, and states are counted down to −17 eV. A shell may have gaps between its marks, so its centre is a mean and needn't be a level. Weight in a distant band can pull a mark far out, and the centre too.", "The U lowers the filled states of the shell that it acts on and raises the empty ones, so these figures depend on its size.", "The shares of the highest filled and the lowest empty state are means over any states that are degenerate with them. Those within 0.3 eV can differ, since a flatter band nearby can outweigh that state.", "The rest of the states lies in shells that aren't named, such as most elements' outer s, or in no orbital, as between the atoms. Most metals' empty p shells aren't projected on, so their neighbours' counts and shares take in part of that weight.", "The remaining notes are on the crystal's structure and ground state.", "r²SCAN+U+rVV10 can choose the wrong magnetic order, or give one to a crystal that really has none."], "caution": "The crystal's structure or ground state is in some doubt; see the notes after the results.", "structure": {"cell": {"a": 6.193, "c": 11.684}, "sites": [["Mo", "2a", 0, 0, 0.25], ["Mo", "2c", "1/3", "2/3", 0.25], ["Cl", "12i", 0.0106, 0.3335, 0.1293]], "relaxed_in": "r²SCAN+U+rVV10 (U = 2.7 eV on Mo)", "starting_structure": "a measured one from the Crystallography Open Database"}, "values": {"filled_shells": {"Mo 4d": {"electrons_per_atom": 4.5, "centre_eV": -2.55, "lower_mark_eV": null, "upper_mark_eV": -0.2}, "Cl 3p": {"electrons_per_atom": 5.4, "centre_eV": -2.48, "lower_mark_eV": -4.1, "upper_mark_eV": -0.8}}, "shares_within_0.3_eV_of_the_valence_band_top_percent": {"Cl 3p": 56, "Mo 4d": 42, "the rest": 1}, "shares_within_0.3_eV_of_the_conduction_band_bottom_percent": {"Mo 4d": 70, "Cl 3p": 24, "the rest": 6}, "shares_of_the_highest_filled_state_percent": {"Cl 3p": 58, "Mo 4d": 41, "the rest": 1}, "shares_of_the_lowest_empty_state_percent": {"Mo 4d": 70, "Cl 3p": 23, "the rest": 7}}, "ground_state": {"method": "r²SCAN+U+rVV10", "program": "our DFT code", "energy_above_hull_meV_per_atom": 0, "magnetic_order": "antiferromagnetic"}, "notes_on_the_results": {"notes": ["Part of Mo 4d lies far down, among the s bands, which pull its lower mark down to −6.3 eV, so that isn't given as a value.", "The remaining notes are on the crystal's structure and ground state.", "Its volume ends 9% larger than in the measured structure from which it began, which is beyond the usual error.", "The crystal's relaxation began in space group C2/c with 16 atoms in the primitive cell, and ended within 0.03 Å of the higher symmetry of space group P-31c.", "The gap in r²SCAN+U+rVV10 may be too narrow, but a U on Mo or W can also open a gap in a crystal that is really a metal."]}, "run_times": {"this_property": ["Our DFT code, r²SCAN+U+rVV10 single point with density of states (16 atoms, 75 k-points, 605-point k-mesh for the density of states, spin-polarised): 2.8 min on 16 vCPUs (AMD EPYC)."]}}